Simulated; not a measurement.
{"formula": "Na2YPaTe4", "space_group": "P2/m", "property": "Bader charges", "method": {"name": "r²SCAN+rVV10, with Bader's analysis of the density", "program": "our DFT code", "known_error": "In our tests on over 100 crystals, our DFT code's and VASP's mean charges of an element differed by 0.01 e in the median, and by about 0.3 e at most, in perchlorates, where our DFT code's match a calculation with all the electrons."}, "notes": ["A Bader charge is not an oxidation state: in a salt it's usually smaller, and in an alloy it also counts how the atoms share the space.", "Our own script averages the atoms' charges, and gives any maximum of the density on a bond between two like atoms of a non-metal or metalloid to those atoms.", "Electrons between the atoms, as in an electride, count as an atom's unless the density has a maximum there.", "The values leave out spin–orbit coupling.", "The remaining notes are on the crystal's structure and ground state.", "Few compounds of Pa have been made, so a missing competing phase is likelier than usual.", "A partly filled 5f shell has several states in r²SCAN, and a calculation can end in one that is up to 0.1 eV per atom above the lowest, with another gap and another ranking of the magnetic orders. In our tests, r²SCAN's volumes for metals with moments on uranium, plutonium or americium ran from 6% too small to 15% too large.", "The ground state's moments on protactinium are the spins alone, without the orbital moments that spin–orbit coupling brings. The real moments on protactinium, and their order, may be quite different, and in many such metals they vanish.", "DFT can miss strong correlation in the 5f bands of protactinium, so the real states at the Fermi level may be quite different.", "r²SCAN+rVV10 can give a metal moments that are too large, or that the real one lacks, and can choose the wrong order."], "structure": {"cell": {"a": 7.674, "b": 4.342, "c": 7.917, "beta": 108.14}, "sites": [["Na", "1a", 0, 0, 0], ["Na", "1e", 0.5, 0.5, 0], ["Y", "1f", 0, 0.5, 0.5], ["Pa", "1g", 0.5, 0, 0.5], ["Te", "2m", 0.2425, 0, 0.7384], ["Te", "2n", 0.2475, 0.5, 0.2572]], "relaxed_in": "r²SCAN+rVV10", "starting_structure": "a calculated one from the Alexandria database"}, "values": {"mean_charges_e": {"Na": 0.85, "Y": 1.82, "Pa": 1.76, "Te": -1.32}, "mean_basin_volumes_Å3": {"Na": 10.0, "Y": 16.7, "Pa": 24.4, "Te": 47.4}}, "ground_state": {"method": "r²SCAN+rVV10", "program": "our DFT code", "energy_above_hull_meV_per_atom": 23, "magnetic_order": "antiferromagnetic"}, "notes_on_the_results": {"notes": ["The remaining notes are on the crystal's structure and ground state.", "Spin–orbit coupling takes the ground state's density of states at the Fermi level from 0.25 to 0.32 per eV per atom."]}, "run_times": {"this_property": ["Our DFT code, r²SCAN+rVV10 single point with Bader charges (16 atoms, 210 k-points, spin-polarised): 4.0 min on 16 vCPUs (Intel Xeon)."]}}